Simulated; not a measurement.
{"formula": "CsDyS4", "space_group": "P4/nbm", "property": "self-trapping of a carrier as a small polaron", "of": {"carrier": "hole"}, "method": {"name": "r²SCAN+rVV10 supercell at one k-point, searched from several distortions in PBEsol, with the carrier's self-interaction avoided by taking its energy from an orbital of the distorted, neutral cell and its forces from a run with a twentieth of it", "program": "VASP 6.6.1, with our DFT code for the permittivities", "known_error": "In 34 cases in oxides and halides, of which only three were free holes, it agreed with measurement on whether a carrier traps itself."}, "notes": ["The remaining notes are on the crystal's structure and ground state.", "Dy is calculated as trivalent, with its 4f electrons held in the core, so their moment and levels are left out. Its PAW file is pslibrary's, regenerated with an added f projector that was set by agreement with VASP.", "The gap in r²SCAN+rVV10 is typically 20 to 30% too narrow, by our tests."], "structure": {"origin_choice": 2, "cell": {"a": 5.931, "c": 8.568}, "sites": [["Cs", "2a", 0.25, 0.25, 0], ["Dy", "2b", 0.25, 0.25, 0.5], ["S", "8m", 0.1245, 0.8755, 0.3125]], "relaxed_in": "r²SCAN+rVV10", "starting_structure": "a calculated one from the Alexandria database"}, "values": {"trapping_energy_eV": 0.0}, "ground_state": {"method": "r²SCAN+rVV10", "program": "our DFT code", "energy_above_hull_meV_per_atom": 2, "magnetic_order_without_4f_moments": "none"}, "notes_on_the_results": {"notes": ["The supercell has 48 atoms, and its images lie 11.9 Å apart. In that cell, at one mean-value k-point, away from Γ, VASP relaxed five starting distortions with PBEsol, in which none bound the hole, and then the likeliest of them with r²SCAN+rVV10. In r²SCAN+rVV10, at that k-point, the undistorted cell's highest filled orbital is 87% on S and 13% on Dy, counting only what lies within spheres about the atoms.", "No self-trapped hole was found. From the likeliest starting structure it spread too far to count as localised in both functionals, even when the forces that it exerts on the atoms were artificially increased. So the trapping energy is given as 0. A large polaron, wider than the cell, isn't ruled out.", "A starting distortion around a single atom was calculated for S and Dy, and for no other element. The 4f shell of Dy is frozen, so the hole can't go into it here. If it does in the real crystal, it is trapped more deeply."]}, "run_times": {"this_property": ["Our DFT code, r²SCAN single point, 2 runs (12 atoms): 5 s (36 k-points) and 10 s (150 k-points) on 4 vCPUs (AMD EPYC).", "Our DFT code, r²SCAN single point with band energies (12 atoms, 36 k-points, bands at 65 k-points): 7 s on 16 vCPUs (AMD EPYC).", "Our DFT code, r²SCAN single point with band energies (12 atoms, 36 k-points, bands at 17 k-points): 7 s on 4 vCPUs (AMD EPYC).", "Our DFT code, r²SCAN DFPT Γ-point phonons, permittivity and Born charges with their ground state (12 atoms, 64 k-points, 64-point k-mesh for the field's response in a reduced basis, 672-point k-mesh for the sum of the electric susceptibility): 3.4 min on 16 vCPUs (AMD EPYC)."]}}